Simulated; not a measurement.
{"formula": "NiGaBO4", "space_group": "Cmcm", "property": "magnetic ordering temperature, exchange couplings and magnons", "method": {"name": "r²SCAN+U (U = 2.4 eV on Ni) fit to collinear orders' energies, with a classical Monte Carlo", "program": "The DFT code and UppASD 6.0.2", "known_error": "On oxides and fluorides with a U it was mostly too low, and came within a quarter of the measured ordering temperature for 7 of 9 in our first test but only 1 of 11 in a second, where it gave 0.1 to 2 times the measured one, and it was far too high for a ferromagnetic iodide."}, "notes": ["These values belong to the calculated collinear order, which may well not be the real one, and another order would have others.", "The couplings are from the energies of collinear orders, with the relaxed crystal held. 16 runs were made, in cells of up to 28 atoms. The k-meshes have 36 to 72 points.", "The model leaves out anisotropy, which can hold a collinear order against a small gain.", "The Curie–Weiss temperature is much rougher than an ordering temperature, and can have the wrong sign where couplings compete.", "A coupling's neighbours are the number of such pairs that an atom of its first site has, on average.", "With the same couplings, quantum spins S would have mean-field and Curie–Weiss temperatures (S + 1)/S times as large as these classical ones.", "With a U the couplings and magnons may still be too strong. Classical spins order too low, which can hide that in the temperature.", "The remaining notes are on the crystal's structure and ground state.", "In our tests on oxides of divalent Mn or Ni, the gap in r²SCAN with a U was mostly too narrow, by up to 1.8 eV.", "r²SCAN+U can choose the wrong magnetic order, or give one to a crystal that really has none."], "caution": "Some of these results are doubtful; see the notes after them.", "structure": {"cell": {"a": 5.4, "b": 8.215, "c": 5.637}, "sites": [["Ni", "4a", 0, 0, 0], ["Ga", "4c", 0, 0.3483, 0.25], ["B", "4c", 0, 0.6498, 0.25], ["O", "8f", 0, 0.2486, 0.5403], ["O", "8g", 0.219, 0.529, 0.25]], "relaxed_in": "r²SCAN+U (U = 2.4 eV on Ni)", "starting_structure": "a calculated one from the Alexandria database"}, "values": {"neel_temperature_K": null, "mean_field_temperature_K": null, "curie_weiss_temperature_K": -24, "model_keeps_the_order": false, "magnon_bandwidth_meV": null, "mean_spins_with_what_they_induce_μB": {"Ni": 2.0}, "chief_couplings": [{"pair": "Ni–Ni", "distance_Å": 2.82, "neighbours": 2, "spins": "parallel", "J_meV": 1.85}, {"pair": "Ni–Ni", "distance_Å": 4.92, "neighbours": 4, "spins": "half opposed", "J_meV": 0.07}, {"pair": "Ni–Ni", "distance_Å": 5.4, "neighbours": 2, "spins": "opposed", "J_meV": -2.2}, {"pair": "Ni–Ni", "distance_Å": 5.64, "neighbours": 2, "spins": "parallel", "J_meV": -0.18}, {"pair": "Ni–Ni", "distance_Å": 5.67, "neighbours": 8, "spins": "half opposed", "J_meV": -0.68}, {"pair": "Ni–Ni", "distance_Å": 6.09, "neighbours": 4, "spins": "opposed", "J_meV": 0.03}]}, "ground_state": {"method": "r²SCAN+U", "program": "dft", "energy_above_hull_meV_per_atom": 93, "magnetic_order": "antiferromagnetic"}, "notes_on_the_results": {"notes": ["They are fitted to E = −Σ J e·e over pairs of unit vectors, so a positive J favours parallel spins. There are 7 couplings, out to 7.5 Å, which take in those of longer bonds. Of the couplings, 1 is too small to tell from none, and taken as none. The fit has no separate term for one bond within that reach, at 7.48 Å, so its coupling is either missing or taken in by others. The fit misses the energies by 0.00 meV per spin, where those energies span 11 meV per spin.", "All of one atom's couplings add up to: Ni +7.61 meV. In such a sum each counts as positive where it favours this order. In the model, parallel spins lie 6.8 meV per spin above this order, with the structure held.", "Cooled in UppASD, the model ends in a spiral or canted state, 0.38 meV per spin below this order. That gain is 9.2% of the cooled state's energy. In that state the Ni–Ni pairs at 5.67 Å that are parallel in this order have a mean cosine of −0.31, and the Ni–Ni pairs at 5.67 Å that are opposed in this order have a mean cosine of −0.28.", "In a classical Monte Carlo (UppASD) the cooled state orders at 18 K, against 32 K in mean field. Since that state isn't the collinear order that was calculated, neither of its temperatures is given as a value."]}, "run_times": {"this_property": ["r²SCAN+U single point, 12 runs (spin-polarised): from 7 s (14 atoms, 72 k-points) to 28 s (28 atoms, 45 k-points) on 4 vCPUs, summing to 3.8 min.", "r²SCAN+U single point, 4 runs (28 atoms, spin-polarised): from 7 s to 8 s (both of those: 45 k-points) on 16 vCPUs (AMD EPYC), summing to 29 s.", "UppASD, classical Heisenberg Monte Carlo temperature scan with the model's ground state (4 spins and 44 couplings per cell, supercells of some thousands of spins): 47 s on 16 vCPUs (AMD EPYC).", "Together these used 35 vCPU-minutes."]}}